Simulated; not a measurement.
{"formula": "C9H8O", "space_group": "P2_1/c", "property": "band gap under pressure", "method": {"name": "r²SCAN+rVV10, from cells of slightly less and more volume with the shape and atoms relaxed, at 0 K", "program": "dft", "known_error": "In our tests of r²SCAN on nine mostly stiff crystals without moments, the gap's dE/d ln V was on average 1.0 eV from the measured one and its dE/dP 7 meV per GPa, though a soft crystal's error per GPa can be many times that."}, "notes": ["Its molecules, chains or layers are only weakly bound to one another, so the modulus, and any slope per GPa, is rough.", "The remaining notes are on the crystal's structure and ground state.", "In a crystal of molecules, the gap in r²SCAN+rVV10 was typically 35 to 45% narrower than by G₀W₀ in our tests."], "caution": "Some of these results are doubtful; see the notes after them.", "values": {"gap_slope_with_pressure_meV_per_GPa": -92.1, "gap_slope_with_log_volume_eV": 1.07, "least_direct_gap_slope_with_log_volume_eV": 0.75, "hydrostatic_bulk_modulus_GPa": 11.6}, "structure": {"cell": {"a": 5.85, "b": 12.489, "c": 9.103, "beta": 93.34}, "sites": [["C", "4e", 0.0432, 0.1268, 0.4379], ["C", "4e", 0.076, 0.6055, 0.3629], ["C", "4e", 0.0967, 0.1374, 0.5946], ["C", "4e", 0.1422, 0.076, 0.1926], ["C", "4e", 0.1749, 0.657, 0.1198], ["C", "4e", 0.2009, 0.0864, 0.3415], ["C", "4e", 0.2339, 0.6465, 0.2689], ["C", "4e", 0.3032, 0.1261, 0.6671], ["C", "4e", 0.3231, 0.1388, 0.825], ["H", "4e", 0.047, 0.6572, 0.8396], ["H", "4e", 0.1255, 0.5975, 0.4788], ["H", "4e", 0.1594, 0.1555, 0.8763], ["H", "4e", 0.2669, 0.0446, 0.1202], ["H", "4e", 0.2958, 0.6915, 0.0472], ["H", "4e", 0.3702, 0.0624, 0.3837], ["H", "4e", 0.4022, 0.6701, 0.3136], ["H", "4e", 0.4588, 0.1086, 0.6122], ["O", "4e", 0.4977, 0.6328, 0.5991]], "relaxed_in": "r²SCAN+rVV10", "starting_structure": "a measured one from the Crystallography Open Database"}, "ground_state": {"method": "r²SCAN+rVV10", "program": "dft", "energy_above_hull_meV_per_atom": 209, "band_gap_eV": 2.67, "magnetic_order": "none"}, "notes_on_the_results": {"notes": ["With 2% less and more volume (steps of 0.02 in ln V), and the shape and atoms relaxed, the pressure changes by +0.25 and −0.21 GPa, which is a bulk modulus of 11.6 GPa. Each 1% of volume changes a by 0.31%, b by 0.54% and c by 0.16%, and the angles too.", "The r²SCAN+rVV10 gap changes by −21 meV when squeezed and by +22 meV when stretched, so dE/d ln V is 1.07 eV and dE/dP is −92.1 meV per GPa.", "The least direct gap changes by −15 meV when squeezed and by +15 meV when stretched, so its dE/d ln V is 0.75 eV and its dE/dP is −64.7 meV per GPa.", "Its elastic constants didn't settle whether the structure is mechanically stable, and these results are for it with its symmetry kept.", "A slope of under 1 eV in the volume is within the method's error, so even its sign is unsure.", "The remaining notes are on the crystal's structure and ground state.", "Its volume ends 7% smaller than in the measured structure from which it began. The calculation leaves out thermal and zero-point expansion."]}, "run_times": {"this_property": ["r²SCAN+rVV10 relaxation in a fixed cell, 9 runs (72 atoms, 60 k-points): from 18 s (4 steps) to 1.8 min (8 steps) on 16 vCPUs, summing to 7.0 min.", "r²SCAN+rVV10 single point with band energies, 3 runs (72 atoms, 20 k-points, bands at 34 k-points): 17 to 23 s each on 16 vCPUs (Intel Xeon), summing to 60 s.", "Together these used 2.1 vCPU-hours."]}}